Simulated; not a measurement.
{"conductor": "Ti (hcp)", "space_group": "P6_3/mmc (194)", "shape": "a free-standing (10-11) film with both faces ending in Ti that, as cut, lies 0.37 Å above the next layer", "atoms_in_the_bare_cut's_repeat": "Ti10", "nominal_thickness_nm_at_r²SCAN's_lattice": 1.11, "series": ["The (10-11) films of Ti (hcp) with both faces ending in Ti that, as cut, lies 0.37 Å above the next layer", "Conductors' bare films of about 1.15 nm in thickness"], "about": "The ballistic conductance counts the channels that are open along the current, with the atoms at rest. It's the most that this perfect periodic structure could pass, with ideal contacts, and isn't a resistivity: a real line conducts far less once it's longer than a mean free path, and roughness can scatter its surface's states most.", "method": "Plane-wave PAW DFT in VASP, in r²SCAN, PBEsol and RPBE, at 450 eV, with the datasets Ti_pv, about 15 Å of vacuum and no dipole correction. The structure is r²SCAN's, and in PBEsol and RPBE it's scaled evenly to that method's own bulk volume, without being relaxed again. The self-consistent run, which gives the work function, has a Gaussian smearing of 0.06 eV, and k-points that span 60 Å or more. In its fixed potential we took the bands and their slopes at 160 k-points in r²SCAN. Our own script then continued each level linearly across its cell of that mesh, found the chemical potential at 300 K, and averaged the number of open channels over the electrons' energies. The bulk's values are calculated likewise, along the same direction. The nominal thickness is that of a layer that holds the conductor's atoms at the bulk's mean volume for an atom. The excess energy is at 0 K, over as much of the bulk crystal as its atoms make. 1 fΩ m² is 10⁻¹⁵ Ω m², and one quantum is 77.5 µS.", "structure_found_by": "It's a flat cut through the crystal. It keeps r²SCAN's bulk lattice along its plane, in the shortest repeat. PBEsol relaxed all its atoms, both as cut and from a shaken start with no symmetry. The shaken one ended no lower, to within 5 meV, so r²SCAN then relaxed the other. Longer repeats and other packings weren't searched, so it needn't be the lowest form, and a real film might reconstruct or break up. r²SCAN's relaxation has 0.1 eV of smearing, and k-points that span 40 Å or more. With those it also tried a start with parallel moments and one with mixed signs. The cell is 0.202 eV lower with moments, so it was relaxed again with them, and the other methods start from those. Each method's final run also started from larger moments, whose state is taken, with no further relaxation, if it's over 3 meV lower. Another magnetic order may be lower still.", "tests": "Our sums gave free electrons' exact conductance within 1% in one, two and three dimensions, but they can miscount at a node or a small gap, usually upwards, unless the mesh there is very fine. Several metals' bulk conductances are within about 1% of those that a second code, our DFT code, gave by another method, and CoSi's and CuAl2's within 3%. A finer mesh moved most tested bulks' by at most about 1%. In seven films, of Cu, Ru, Mo, NiAl, MoP, CoSi and NbAs, a cutoff of 600 eV, 5 Å more vacuum, denser k-points or a finer mesh for the bands moved r²SCAN's conductance by at most 1.1%, its excess energy by 0.4% and its work function by 0.03 eV (0.7%). ", "lab_check": "The conductance hasn't been checked against measurements. The work functions missed our check, on 24 clean faces of ten elements, in films of 1.5 nm or more, against Derry, Kern and Worth's recommended values (as arXiv:1902.07811 quotes them). On average r²SCAN's were 0.28 eV (5.9%) off, PBEsol's 0.20 eV (4.2%) and RPBE's 0.41 eV (8.7%), mostly too low, where our mark was 5%. Their changes between faces were 38 to 43% off, against a mark of 35%, though about 89% had the right sign.", "doubts": ["Some of these results are doubtful; see the notes after them."], "results": {"r²SCAN": {"ballistic_conductance_along": {"[1-210]": {"in_quanta_of_2e2_over_h_per_nm_of_width": 6.62, "per_area_of_the_cross_section_per_fOhm_m2": 0.46, "the_bulk's_per_fOhm_m2": 0.612, "over_the_bulk's": 0.752, "quanta_with_the_chemical_potential_shifted_by_eV": {"-0.2": 8.68, "-0.1": 8.03, "+0.1": 6.46, "+0.2": 7.22}, "percent_in_the_up_spin": 50, "conductivity_over_the_bulk's_if_all_states_had_one_lifetime": 0.628}, "[11-2-3]": {"in_quanta_of_2e2_over_h_per_nm_of_width": 3.31, "per_area_of_the_cross_section_per_fOhm_m2": 0.23, "the_bulk's_per_fOhm_m2": 0.668, "over_the_bulk's": 0.344, "quanta_with_the_chemical_potential_shifted_by_eV": {"-0.2": 4.8, "-0.1": 3.68, "+0.1": 3.82, "+0.2": 4.09}, "percent_in_the_up_spin": 50, "conductivity_over_the_bulk's_if_all_states_had_one_lifetime": 0.161}}, "density_of_states_at_the_chemical_potential_per_eV_and_atom_of_the_conductor": 0.676, "the_bulk's_density_of_states": 0.801, "work_function_eV": 4.03, "excess_energy_eV_per_atom": 0.381, "excess_energy_per_nominal_surface_J_m2": 1.97, "moments_in_the_atoms'_spheres_muB": {"least": -1.12, "most": 1.12, "sum": 0.0}}, "PBEsol": {"lengths_scaled_by": 0.9885, "ballistic_conductance_along": {"[1-210]": {"in_quanta_of_2e2_over_h_per_nm_of_width": 8.38, "per_area_of_the_cross_section_per_fOhm_m2": 0.59, "the_bulk's_per_fOhm_m2": 0.653, "over_the_bulk's": 0.904, "quanta_with_the_chemical_potential_shifted_by_eV": {"-0.2": 8.36, "-0.1": 7.2, "+0.1": 9.04, "+0.2": 8.33}, "percent_in_the_up_spin": 50, "conductivity_over_the_bulk's_if_all_states_had_one_lifetime": 0.483}, "[11-2-3]": {"in_quanta_of_2e2_over_h_per_nm_of_width": 4.25, "per_area_of_the_cross_section_per_fOhm_m2": 0.299, "the_bulk's_per_fOhm_m2": 0.713, "over_the_bulk's": 0.419, "quanta_with_the_chemical_potential_shifted_by_eV": {"-0.2": 4.59, "-0.1": 4.1, "+0.1": 4.21, "+0.2": 3.92}, "percent_in_the_up_spin": 50, "conductivity_over_the_bulk's_if_all_states_had_one_lifetime": 0.14}}, "density_of_states_at_the_chemical_potential_per_eV_and_atom_of_the_conductor": 1.44, "the_bulk's_density_of_states": 0.924, "work_function_eV": 4.19, "excess_energy_eV_per_atom": 0.403, "excess_energy_per_nominal_surface_J_m2": 2.13, "moments_in_the_atoms'_spheres_muB": {"least": -0.46, "most": 0.46, "sum": 0.0}}, "RPBE": {"lengths_scaled_by": 1.0106, "ballistic_conductance_along": {"[1-210]": {"in_quanta_of_2e2_over_h_per_nm_of_width": 7.74, "per_area_of_the_cross_section_per_fOhm_m2": 0.532, "the_bulk's_per_fOhm_m2": 0.62, "over_the_bulk's": 0.858, "quanta_with_the_chemical_potential_shifted_by_eV": {"-0.2": 8.44, "-0.1": 8.56, "+0.1": 7.36, "+0.2": 7.34}, "percent_in_the_up_spin": 50, "conductivity_over_the_bulk's_if_all_states_had_one_lifetime": 0.581}, "[11-2-3]": {"in_quanta_of_2e2_over_h_per_nm_of_width": 3.77, "per_area_of_the_cross_section_per_fOhm_m2": 0.259, "the_bulk's_per_fOhm_m2": 0.67, "over_the_bulk's": 0.387, "quanta_with_the_chemical_potential_shifted_by_eV": {"-0.2": 4.27, "-0.1": 4.05, "+0.1": 4.4, "+0.2": 4.24}, "percent_in_the_up_spin": 50, "conductivity_over_the_bulk's_if_all_states_had_one_lifetime": 0.139}}, "density_of_states_at_the_chemical_potential_per_eV_and_atom_of_the_conductor": 1.17, "the_bulk's_density_of_states": 0.956, "work_function_eV": 3.91, "excess_energy_eV_per_atom": 0.35, "excess_energy_per_nominal_surface_J_m2": 1.77, "moments_in_the_atoms'_spheres_muB": {"least": -0.92, "most": 0.92, "sum": 0.0}}}, "agreement_on_the_conductance_per_area": {"[1-210]": {"range_across_methods_as_percent_of_their_mean": 24, "it_is": "below the bulk's in every method"}, "[11-2-3]": {"range_across_methods_as_percent_of_their_mean": 26, "it_is": "below the bulk's in every method"}}, "inside_the_film": {"about": "In r²SCAN. The shares of the conductance along [1-210] weigh each state by its projections on the atoms' spheres, which favour d orbitals.", "layers": 10, "spacings_of_the_top_layers_in_the_bulk_and_here_A": [[0.372, 0.399], [1.858, 1.725], [0.372, 0.339]], "percent_of_the_conductance_by_layer_from_the_top": [["Ti", 8.9], ["Ti", 12.2], ["Ti", 8.8], ["Ti", 9.3], ["Ti", 10.8], ["Ti", 10.8], ["Ti", 9.3], ["Ti", 8.8], ["Ti", 12.2], ["Ti", 8.9]]}, "structure_in_r²SCAN": {"repeat_A": [[2.9357, 0.0, 0.0], [1.4679, 5.2894, 0.0]], "currents'_directions": {"[1-210]": [1.0, 0.0, 0.0], "[11-2-3]": [0.267, -0.964, 0.0]}, "atoms_A": [["Ti", 2.936, 2.967, 7.6], ["Ti", 4.404, 5.493, 7.999], ["Ti", 4.404, 1.869, 9.724], ["Ti", 2.936, 4.313, 10.064], ["Ti", 2.936, 0.603, 11.957], ["Ti", 4.404, 3.063, 12.343], ["Ti", 2.936, 4.642, 14.236], ["Ti", 2.936, 1.797, 14.576], ["Ti", 4.404, 3.462, 16.301], ["Ti", 1.468, 0.699, 16.7]], "their_moments_muB": [1.12, 0.46, -0.14, -0.01, 0.0, 0.0, 0.01, 0.14, -0.46, -1.12]}, "notes_on_the_results": {"doubts": ["It has moments in r²SCAN, unlike the bulk in these runs. r²SCAN tends to overestimate a metal's moments, so they may be too large or spurious.", "The methods differ by over half on the largest moment, which is part of their spread."]}, "run_times": ["r²SCAN relaxation of a bulk crystal, in VASP, 2 runs (2 atoms): 20 to 37 s each on 16 vCPUs (Intel Xeon).", "r²SCAN bands of a bulk crystal, in VASP (2 atoms): 178 s on 16 vCPUs (AMD EPYC).", "PBEsol relaxation of a bulk crystal, in VASP, 2 runs (2 atoms): 11 to 24 s each on 16 vCPUs (AMD EPYC, Intel Xeon).", "PBEsol bands of a bulk crystal, in VASP (2 atoms): 70 s on 16 vCPUs (AMD EPYC).", "RPBE relaxation of a bulk crystal, in VASP, 2 runs (2 atoms): 8 to 22 s each on 16 vCPUs (AMD EPYC, Intel Xeon).", "RPBE bands of a bulk crystal, in VASP (2 atoms): 111 s on 16 vCPUs (Intel Xeon).", "PBEsol relaxation of a film, in VASP, 2 runs (10 atoms): 277 to 522 s each on 16 vCPUs (AMD EPYC).", "r²SCAN relaxation of a film, in VASP, 2 runs (10 atoms): 877 to 3,751 s each on 16 vCPUs (AMD EPYC).", "r²SCAN single point of a film, in VASP, 3 runs (10 atoms): 843 to 1,259 s each on 16 vCPUs (AMD EPYC).", "r²SCAN bands of a film, in VASP (10 atoms): 5,037 s on 16 vCPUs (AMD EPYC).", "r²SCAN single point of a bulk crystal, in VASP (2 atoms): 299 s on 16 vCPUs (Intel Xeon).", "PBEsol bands of a film, in VASP (10 atoms): 1,337 s on 16 vCPUs (AMD EPYC).", "PBEsol single point of a film, in VASP (10 atoms): 922 s on 16 vCPUs (AMD EPYC).", "PBEsol single point of a bulk crystal, in VASP (2 atoms): 304 s on 16 vCPUs (AMD EPYC).", "RPBE bands of a film, in VASP (10 atoms): 1,684 s on 16 vCPUs (AMD EPYC).", "RPBE single point of a film, in VASP (10 atoms): 738 s on 16 vCPUs (AMD EPYC).", "RPBE single point of a bulk crystal, in VASP (2 atoms): 224 s on 16 vCPUs (AMD EPYC)."]}